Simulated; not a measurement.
{"formula": "In2W3O12", "space_group": "Pbcn", "property": "infrared spectrum", "method": {"name": "r²SCAN, from the harmonic vibrations at Γ and the Born charges", "program": "dft", "known_error": "In our tests of r²SCAN on 200 measured infrared and Raman lines of 41 crystals, half of the frequencies were within 1.6% and nine in ten within 7%, soft ones worst, but no intensity was compared with a measurement."}, "notes": ["By symmetry, the optical modes are 25Ag + 26B1g + 25B2g + 26B3g, seen in Raman spectra alone; 25B1u + 24B2u + 25B3u, seen in infrared spectra alone; and 25Au, seen in neither.", "Only a few kinds of bond are examined in naming a mode's motion, so it may also stretch others.", "The lines are at their harmonic, transverse frequencies. Stability away from Γ wasn't calculated. Intensities are areas, averaged over directions and for a mole of the formula as it's written. A relative one has the largest as 100, and is null where symmetry forbids the line. Brackets give the direction of the field that is absorbed. Only the main shares of the kinetic energy are given.", "The values leave out spin–orbit coupling.", "The remaining notes are on the crystal's structure and ground state.", "In a wide-gap oxide of Ti, V, Nb, Ta, Mo or W, the gap in r²SCAN is typically 0 to 15% below the measured edge of absorption, by our tests."], "caution": "Some of these results are doubtful; see the notes after them.", "values": {"infrared_active_lines": 74, "strongest_line_cm-1": 876, "its_intensity_km_per_mol": 3067, "total_intensity_km_per_mol": 11615, "highest_polar_longitudinal_frequency_cm-1": 1027, "lines": [{"frequency_cm-1": 9, "symmetry": "B1g", "relative_intensity": null, "raman_active": true, "kinetic_energy": "O 85%", "motion": "turns WO₄ groups"}, {"frequency_cm-1": 35, "symmetry": "B3g", "relative_intensity": null, "raman_active": true, "kinetic_energy": "W 45%, O 39%, In 16%", "motion": "shifts WO₄ groups"}, {"frequency_cm-1": 39, "symmetry": "Au", "relative_intensity": null, "raman_active": false, "kinetic_energy": "W 46%, In 28%, O 26%", "motion": "shifts WO₄ groups"}, {"frequency_cm-1": 42, "symmetry": "B3u (∥ a)", "relative_intensity": 0, "raman_active": false, "kinetic_energy": "W 51%, In 30%, O 19%", "motion": "shifts WO₄ groups"}, {"frequency_cm-1": 42, "symmetry": "Ag", "relative_intensity": null, "raman_active": true, "kinetic_energy": "W 52%, O 39%", "motion": "shifts WO₄ groups"}, {"frequency_cm-1": 47, "symmetry": "B1g", "relative_intensity": null, "raman_active": true, "kinetic_energy": "W 49%, O 37%", "motion": "shifts WO₄ groups"}, {"frequency_cm-1": 48, "symmetry": "Au", "relative_intensity": null, "raman_active": false, "kinetic_energy": "W 49%, In 28%, O 23%", "motion": "shifts WO₄ groups"}, {"frequency_cm-1": 49, "symmetry": "B3g", "relative_intensity": null, "raman_active": true, "kinetic_energy": "O 52%, W 36%"}, {"frequency_cm-1": 49, "symmetry": "B1u (∥ c)", "relative_intensity": 0, "raman_active": false, "kinetic_energy": "W 58%, O 27%", "motion": "shifts WO₄ groups"}, {"frequency_cm-1": 53, "symmetry": "B2g", "relative_intensity": null, "raman_active": true, "kinetic_energy": "W 58%, O 34%", "motion": "shifts WO₄ groups"}, {"frequency_cm-1": 54, "symmetry": "B1u (∥ c)", "relative_intensity": 0, "raman_active": false, "kinetic_energy": "W 59%, O 28%", "motion": "shifts WO₄ groups"}, {"frequency_cm-1": 61, "symmetry": "B3g", "relative_intensity": null, "raman_active": true, "kinetic_energy": "O 48%, In 28%, W 24%"}, {"frequency_cm-1": 63, "symmetry": "B3u (∥ a)", "relative_intensity": 0, "raman_active": false, "kinetic_energy": "W 63%, O 37%", "motion": "shifts WO₄ groups"}, {"frequency_cm-1": 63, "symmetry": "B1g", "relative_intensity": null, "raman_active": true, "kinetic_energy": "O 61%, W 29%"}, {"frequency_cm-1": 64, "symmetry": "B3g", "relative_intensity": null, "raman_active": true, "kinetic_energy": "O 52%, W 46%", "motion": "shifts WO₄ groups"}, {"frequency_cm-1": 66, "symmetry": "B2g", "relative_intensity": null, "raman_active": true, "kinetic_energy": "O 69%, In 17%", "motion": "turns WO₄ groups"}, {"frequency_cm-1": 68, "symmetry": "Ag", "relative_intensity": null, "raman_active": true, "kinetic_energy": "W 52%, O 30%, In 18%", "motion": "shifts WO₄ groups"}, {"frequency_cm-1": 70, "symmetry": "B2u (∥ b)", "relative_intensity": 0, "raman_active": false, "kinetic_energy": "O 45%, W 44%"}, {"frequency_cm-1": 71, "symmetry": "B1g", "relative_intensity": null, "raman_active": true, "kinetic_energy": "O 47%, W 46%", "motion": "shifts WO₄ groups"}, {"frequency_cm-1": 72, "symmetry": "B3u (∥ a)", "relative_intensity": 0, "raman_active": false, "kinetic_energy": "W 54%, O 44%", "motion": "shifts WO₄ groups"}, {"frequency_cm-1": 72, "symmetry": "B3g", "relative_intensity": null, "raman_active": true, "kinetic_energy": "W 56%, O 37%", "motion": "shifts WO₄ groups"}, {"frequency_cm-1": 76, "symmetry": "Ag", "relative_intensity": null, "raman_active": true, "kinetic_energy": "W 40%, O 32%, In 28%"}, {"frequency_cm-1": 77, "symmetry": "B1u (∥ c)", "relative_intensity": 0, "raman_active": false, "kinetic_energy": "W 53%, O 43%", "motion": "shifts WO₄ groups"}, {"frequency_cm-1": 80, "symmetry": "B2g", "relative_intensity": null, "raman_active": true, "kinetic_energy": "O 57%, In 26%, W 18%"}, {"frequency_cm-1": 81, "symmetry": "Au", "relative_intensity": null, "raman_active": false, "kinetic_energy": "W 70%, O 22%", "motion": "shifts WO₄ groups"}, {"frequency_cm-1": 82, "symmetry": "B3u (∥ a)", "relative_intensity": 0, "raman_active": false, "kinetic_energy": "W 48%, O 34%, In 18%", "motion": "shifts WO₄ groups"}, {"frequency_cm-1": 83, "symmetry": "B1g", "relative_intensity": null, "raman_active": true, "kinetic_energy": "W 54%, In 29%, O 17%", "motion": "shifts WO₄ groups"}, {"frequency_cm-1": 85, "symmetry": "B2u (∥ b)", "relative_intensity": 0, "raman_active": false, "kinetic_energy": "O 53%, W 47%", "motion": "shifts WO₄ groups"}, {"frequency_cm-1": 85, "symmetry": "Ag", "relative_intensity": null, "raman_active": true, "kinetic_energy": "O 47%, In 31%, W 22%"}, {"frequency_cm-1": 86, "symmetry": "B3g", "relative_intensity": null, "raman_active": true, "kinetic_energy": "W 50%, O 33%, In 17%", "motion": "shifts WO₄ groups"}, {"frequency_cm-1": 87, "symmetry": "B2g", "relative_intensity": null, "raman_active": true, "kinetic_energy": "W 50%, O 49%", "motion": "shifts WO₄ groups"}, {"frequency_cm-1": 90, "symmetry": "Au", "relative_intensity": null, "raman_active": false, "kinetic_energy": "O 59%, W 35%"}, {"frequency_cm-1": 92, "symmetry": "B2g", "relative_intensity": null, "raman_active": true, "kinetic_energy": "W 60%, O 37%", "motion": "shifts WO₄ groups"}, {"frequency_cm-1": 93, "symmetry": "B3u (∥ a)", "relative_intensity": 0, "raman_active": false, "kinetic_energy": "O 81%, W 16%", "motion": "turns WO₄ groups"}, {"frequency_cm-1": 93, "symmetry": "B2u (∥ b)", "relative_intensity": 0, "raman_active": false, "kinetic_energy": "W 53%, O 34%", "motion": "shifts WO₄ groups"}, {"frequency_cm-1": 93, "symmetry": "Ag", "relative_intensity": null, "raman_active": true, "kinetic_energy": "W 63%, O 34%", "motion": "shifts WO₄ groups"}, {"frequency_cm-1": 97, "symmetry": "B1g", "relative_intensity": null, "raman_active": true, "kinetic_energy": "O 57%, W 25%, In 18%"}, {"frequency_cm-1": 104, "symmetry": "B1u (∥ c)", "relative_intensity": 0, "raman_active": false, "kinetic_energy": "W 60%, O 36%", "motion": "shifts WO₄ groups"}, {"frequency_cm-1": 104, "symmetry": "Au", "relative_intensity": null, "raman_active": false, "kinetic_energy": "O 63%, In 20%, W 17%", "motion": "turns WO₄ groups"}, {"frequency_cm-1": 114, "symmetry": "B1g", "relative_intensity": null, "raman_active": true, "kinetic_energy": "O 53%, W 40%"}, {"frequency_cm-1": 118, "symmetry": "Ag", "relative_intensity": null, "raman_active": true, "kinetic_energy": "O 71%, W 15%", "motion": "turns WO₄ groups"}, {"frequency_cm-1": 122, "symmetry": "B1g", "relative_intensity": null, "raman_active": true, "kinetic_energy": "W 67%, O 29%", "motion": "shifts WO₄ groups"}, {"frequency_cm-1": 122, "symmetry": "B2u (∥ b)", "relative_intensity": 2, "raman_active": false, "kinetic_energy": "O 67%, In 22%", "motion": "turns WO₄ groups"}, {"frequency_cm-1": 126, "symmetry": "Au", "relative_intensity": null, "raman_active": false, "kinetic_energy": "O 70%, W 22%", "motion": "turns WO₄ groups"}, {"frequency_cm-1": 127, "symmetry": "B2g", "relative_intensity": null, "raman_active": true, "kinetic_energy": "O 68%, W 25%", "motion": "turns WO₄ groups"}, {"frequency_cm-1": 130, "symmetry": "B3g", "relative_intensity": null, "raman_active": true, "kinetic_energy": "O 65%, In 18%, W 17%", "motion": "turns WO₄ groups"}, {"frequency_cm-1": 133, "symmetry": "B3g", "relative_intensity": null, "raman_active": true, "kinetic_energy": "O 64%, W 36%", "motion": "turns WO₄ groups"}, {"frequency_cm-1": 135, "symmetry": "B1u (∥ c)", "relative_intensity": 0, "raman_active": false, "kinetic_energy": "O 70%, W 19%", "motion": "turns WO₄ groups"}, {"frequency_cm-1": 140, "symmetry": "B1u (∥ c)", "relative_intensity": 0, "raman_active": false, "kinetic_energy": "O 81%", "motion": "turns WO₄ groups"}, {"frequency_cm-1": 142, "symmetry": "B2u (∥ b)", "relative_intensity": 0, "raman_active": false, "kinetic_energy": "O 42%, W 41%, In 17%"}, {"frequency_cm-1": 146, "symmetry": "B1u (∥ c)", "relative_intensity": 0, "raman_active": false, "kinetic_energy": "O 90%", "motion": "turns WO₄ groups"}, {"frequency_cm-1": 148, "symmetry": "B2g", "relative_intensity": null, "raman_active": true, "kinetic_energy": "W 47%, O 38%", "motion": "shifts WO₄ groups"}, {"frequency_cm-1": 150, "symmetry": "B3u (∥ a)", "relative_intensity": 0, "raman_active": false, "kinetic_energy": "O 61%, W 23%, In 16%", "motion": "turns WO₄ groups"}, {"frequency_cm-1": 151, "symmetry": "B3g", "relative_intensity": null, "raman_active": true, "kinetic_energy": "O 62%, In 21%, W 17%", "motion": "turns WO₄ groups"}, {"frequency_cm-1": 154, "symmetry": "Ag", "relative_intensity": null, "raman_active": true, "kinetic_energy": "O 83%", "motion": "turns WO₄ groups"}, {"frequency_cm-1": 154, "symmetry": "Au", "relative_intensity": null, "raman_active": false, "kinetic_energy": "O 75%, In 20%", "motion": "turns WO₄ groups"}, {"frequency_cm-1": 154, "symmetry": "B3u (∥ a)", "relative_intensity": 1, "raman_active": false, "kinetic_energy": "O 73%, In 20%", "motion": "turns WO₄ groups"}, {"frequency_cm-1": 158, "symmetry": "B3u (∥ a)", "relative_intensity": 0, "raman_active": false, "kinetic_energy": "O 77%, In 15%", "motion": "turns WO₄ groups"}, {"frequency_cm-1": 165, "symmetry": "B1g", "relative_intensity": null, "raman_active": true, "kinetic_energy": "In 49%, O 35%, W 16%"}, {"frequency_cm-1": 169, "symmetry": "B1u (∥ c)", "relative_intensity": 0, "raman_active": false, "kinetic_energy": "In 47%, O 44%"}, {"frequency_cm-1": 169, "symmetry": "B2u (∥ b)", "relative_intensity": 2, "raman_active": false, "kinetic_energy": "O 83%", "motion": "turns WO₄ groups"}, {"frequency_cm-1": 172, "symmetry": "B2g", "relative_intensity": null, "raman_active": true, "kinetic_energy": "In 63%, O 26%"}, {"frequency_cm-1": 173, "symmetry": "Ag", "relative_intensity": null, "raman_active": true, "kinetic_energy": "O 69%, In 19%", "motion": "turns WO₄ groups"}, {"frequency_cm-1": 175, "symmetry": "B2u (∥ b)", "relative_intensity": 0, "raman_active": false, "kinetic_energy": "In 59%, O 25%, W 16%"}, {"frequency_cm-1": 177, "symmetry": "B3u (∥ a)", "relative_intensity": 0, "raman_active": false, "kinetic_energy": "O 56%, In 22%, W 22%"}, {"frequency_cm-1": 177, "symmetry": "B1u (∥ c)", "relative_intensity": 5, "raman_active": false, "kinetic_energy": "O 47%, In 32%, W 21%"}, {"frequency_cm-1": 184, "symmetry": "Au", "relative_intensity": null, "raman_active": false, "kinetic_energy": "O 44%, In 35%, W 21%"}, {"frequency_cm-1": 185, "symmetry": "B3g", "relative_intensity": null, "raman_active": true, "kinetic_energy": "In 60%, O 36%"}, {"frequency_cm-1": 187, "symmetry": "B2g", "relative_intensity": null, "raman_active": true, "kinetic_energy": "O 62%, In 24%", "motion": "turns WO₄ groups"}, {"frequency_cm-1": 188, "symmetry": "B1g", "relative_intensity": null, "raman_active": true, "kinetic_energy": "O 54%, In 37%"}, {"frequency_cm-1": 190, "symmetry": "B3u (∥ a)", "relative_intensity": 1, "raman_active": false, "kinetic_energy": "In 58%, O 40%"}, {"frequency_cm-1": 193, "symmetry": "B1g", "relative_intensity": null, "raman_active": true, "kinetic_energy": "O 64%, W 21%, In 15%"}, {"frequency_cm-1": 193, "symmetry": "Ag", "relative_intensity": null, "raman_active": true, "kinetic_energy": "In 64%, O 27%"}, {"frequency_cm-1": 197, "symmetry": "B1u (∥ c)", "relative_intensity": 0, "raman_active": false, "kinetic_energy": "In 50%, O 36%"}, {"frequency_cm-1": 197, "symmetry": "B2u (∥ b)", "relative_intensity": 3, "raman_active": false, "kinetic_energy": "O 49%, In 36%"}, {"frequency_cm-1": 200, "symmetry": "B3g", "relative_intensity": null, "raman_active": true, "kinetic_energy": "O 69%, W 22%", "motion": "turns WO₄ groups"}, {"frequency_cm-1": 203, "symmetry": "B2g", "relative_intensity": null, "raman_active": true, "kinetic_energy": "In 64%, O 31%"}, {"frequency_cm-1": 204, "symmetry": "Au", "relative_intensity": null, "raman_active": false, "kinetic_energy": "In 44%, O 39%, W 17%"}, {"frequency_cm-1": 211, "symmetry": "B1g", "relative_intensity": null, "raman_active": true, "kinetic_energy": "O 55%, In 43%"}, {"frequency_cm-1": 215, "symmetry": "B2u (∥ b)", "relative_intensity": 0, "raman_active": false, "kinetic_energy": "In 48%, O 46%"}, {"frequency_cm-1": 218, "symmetry": "B1u (∥ c)", "relative_intensity": 2, "raman_active": false, "kinetic_energy": "O 62%, In 36%"}, {"frequency_cm-1": 220, "symmetry": "Ag", "relative_intensity": null, "raman_active": true, "kinetic_energy": "In 49%, O 37%"}, {"frequency_cm-1": 221, "symmetry": "B3g", "relative_intensity": null, "raman_active": true, "kinetic_energy": "In 48%, O 40%"}, {"frequency_cm-1": 222, "symmetry": "Au", "relative_intensity": null, "raman_active": false, "kinetic_energy": "In 50%, O 37%"}, {"frequency_cm-1": 225, "symmetry": "B3u (∥ a)", "relative_intensity": 7, "raman_active": false, "kinetic_energy": "In 48%, O 38%"}, {"frequency_cm-1": 239, "symmetry": "B3g", "relative_intensity": null, "raman_active": true, "kinetic_energy": "O 40%, In 36%, W 25%"}, {"frequency_cm-1": 242, "symmetry": "Ag", "relative_intensity": null, "raman_active": true, "kinetic_energy": "O 44%, In 38%, W 18%"}, {"frequency_cm-1": 243, "symmetry": "B2g", "relative_intensity": null, "raman_active": true, "kinetic_energy": "O 48%, In 37%, W 15%"}, {"frequency_cm-1": 243, "symmetry": "B3u (∥ a)", "relative_intensity": 0, "raman_active": false, "kinetic_energy": "O 63%, In 21%, W 16%"}, {"frequency_cm-1": 243, "symmetry": "B1g", "relative_intensity": null, "raman_active": true, "kinetic_energy": "O 45%, In 38%, W 17%"}, {"frequency_cm-1": 245, "symmetry": "Au", "relative_intensity": null, "raman_active": false, "kinetic_energy": "O 58%, In 27%"}, {"frequency_cm-1": 245, "symmetry": "B1u (∥ c)", "relative_intensity": 2, "raman_active": false, "kinetic_energy": "O 61%, In 22%, W 17%"}, {"frequency_cm-1": 248, "symmetry": "B2u (∥ b)", "relative_intensity": 3, "raman_active": false, "kinetic_energy": "O 56%, In 28%, W 16%"}, {"frequency_cm-1": 272, "symmetry": "B3u (∥ a)", "relative_intensity": 1, "raman_active": false, "kinetic_energy": "O 84%, W 16%", "motion": "bends WO₄ groups"}, {"frequency_cm-1": 272, "symmetry": "Au", "relative_intensity": null, "raman_active": false, "kinetic_energy": "O 93%", "motion": "bends WO₄ groups"}, {"frequency_cm-1": 279, "symmetry": "B1u (∥ c)", "relative_intensity": 3, "raman_active": false, "kinetic_energy": "O 87%", "motion": "bends WO₄ groups"}, {"frequency_cm-1": 279, "symmetry": "Ag", "relative_intensity": null, "raman_active": true, "kinetic_energy": "O 86%", "motion": "bends WO₄ groups"}, {"frequency_cm-1": 281, "symmetry": "B1u (∥ c)", "relative_intensity": 0, "raman_active": false, "kinetic_energy": "O 88%", "motion": "bends WO₄ groups"}, {"frequency_cm-1": 281, "symmetry": "B2u (∥ b)", "relative_intensity": 3, "raman_active": false, "kinetic_energy": "O 96%", "motion": "bends WO₄ groups"}, {"frequency_cm-1": 281, "symmetry": "B1g", "relative_intensity": null, "raman_active": true, "kinetic_energy": "O 84%", "motion": "bends WO₄ groups"}, {"frequency_cm-1": 282, "symmetry": "B3u (∥ a)", "relative_intensity": 0, "raman_active": false, "kinetic_energy": "O 84%", "motion": "bends WO₄ groups"}, {"frequency_cm-1": 283, "symmetry": "B2u (∥ b)", "relative_intensity": 0, "raman_active": false, "kinetic_energy": "O 87%", "motion": "bends WO₄ groups"}, {"frequency_cm-1": 288, "symmetry": "B3g", "relative_intensity": null, "raman_active": true, "kinetic_energy": "O 88%", "motion": "bends WO₄ groups"}, {"frequency_cm-1": 289, "symmetry": "B2g", "relative_intensity": null, "raman_active": true, "kinetic_energy": "O 82%", "motion": "bends WO₄ groups"}, {"frequency_cm-1": 293, "symmetry": "Au", "relative_intensity": null, "raman_active": false, "kinetic_energy": "O 88%", "motion": "bends WO₄ groups"}, {"frequency_cm-1": 294, "symmetry": "Ag", "relative_intensity": null, "raman_active": true, "kinetic_energy": "O 90%", "motion": "bends WO₄ groups"}, {"frequency_cm-1": 296, "symmetry": "B3g", "relative_intensity": null, "raman_active": true, "kinetic_energy": "O 85%", "motion": "bends WO₄ groups"}, {"frequency_cm-1": 297, "symmetry": "B1u (∥ c)", "relative_intensity": 0, "raman_active": false, "kinetic_energy": "O 89%", "motion": "bends WO₄ groups"}, {"frequency_cm-1": 299, "symmetry": "Au", "relative_intensity": null, "raman_active": false, "kinetic_energy": "O 89%", "motion": "bends WO₄ groups"}, {"frequency_cm-1": 305, "symmetry": "B2u (∥ b)", "relative_intensity": 5, "raman_active": false, "kinetic_energy": "O 86%", "motion": "bends WO₄ groups"}, {"frequency_cm-1": 307, "symmetry": "B3u (∥ a)", "relative_intensity": 0, "raman_active": false, "kinetic_energy": "O 93%", "motion": "bends WO₄ groups"}, {"frequency_cm-1": 307, "symmetry": "B3g", "relative_intensity": null, "raman_active": true, "kinetic_energy": "O 84%", "motion": "bends WO₄ groups"}, {"frequency_cm-1": 308, "symmetry": "B1g", "relative_intensity": null, "raman_active": true, "kinetic_energy": "O 90%", "motion": "bends WO₄ groups"}, {"frequency_cm-1": 312, "symmetry": "B1g", "relative_intensity": null, "raman_active": true, "kinetic_energy": "O 88%", "motion": "bends WO₄ groups"}, {"frequency_cm-1": 313, "symmetry": "B2g", "relative_intensity": null, "raman_active": true, "kinetic_energy": "O 96%", "motion": "bends WO₄ groups"}, {"frequency_cm-1": 317, "symmetry": "Au", "relative_intensity": null, "raman_active": false, "kinetic_energy": "O 89%", "motion": "bends WO₄ groups"}, {"frequency_cm-1": 318, "symmetry": "Ag", "relative_intensity": null, "raman_active": true, "kinetic_energy": "O 86%", "motion": "bends WO₄ groups"}, {"frequency_cm-1": 318, "symmetry": "B1u (∥ c)", "relative_intensity": 4, "raman_active": false, "kinetic_energy": "O 90%", "motion": "bends WO₄ groups"}, {"frequency_cm-1": 319, "symmetry": "B2g", "relative_intensity": null, "raman_active": true, "kinetic_energy": "O 92%", "motion": "bends WO₄ groups"}, {"frequency_cm-1": 320, "symmetry": "Ag", "relative_intensity": null, "raman_active": true, "kinetic_energy": "O 97%", "motion": "bends WO₄ groups"}, {"frequency_cm-1": 320, "symmetry": "B2u (∥ b)", "relative_intensity": 0, "raman_active": false, "kinetic_energy": "O 88%", "motion": "bends WO₄ groups"}, {"frequency_cm-1": 322, "symmetry": "B3g", "relative_intensity": null, "raman_active": true, "kinetic_energy": "O 86%", "motion": "bends WO₄ groups"}, {"frequency_cm-1": 324, "symmetry": "B2g", "relative_intensity": null, "raman_active": true, "kinetic_energy": "O 91%", "motion": "bends WO₄ groups"}, {"frequency_cm-1": 325, "symmetry": "B3u (∥ a)", "relative_intensity": 0, "raman_active": false, "kinetic_energy": "O 84%", "motion": "bends WO₄ groups"}, {"frequency_cm-1": 328, "symmetry": "Ag", "relative_intensity": null, "raman_active": true, "kinetic_energy": "O 95%", "motion": "bends WO₄ groups"}, {"frequency_cm-1": 329, "symmetry": "Au", "relative_intensity": null, "raman_active": false, "kinetic_energy": "O 95%", "motion": "bends WO₄ groups"}, {"frequency_cm-1": 330, "symmetry": "B1g", "relative_intensity": null, "raman_active": true, "kinetic_energy": "O 84%", "motion": "bends WO₄ groups"}, {"frequency_cm-1": 332, "symmetry": "B2u (∥ b)", "relative_intensity": 0, "raman_active": false, "kinetic_energy": "O 91%", "motion": "bends WO₄ groups"}, {"frequency_cm-1": 335, "symmetry": "B1u (∥ c)", "relative_intensity": 0, "raman_active": false, "kinetic_energy": "O 85%", "motion": "bends WO₄ groups"}, {"frequency_cm-1": 337, "symmetry": "B2g", "relative_intensity": null, "raman_active": true, "kinetic_energy": "O 97%", "motion": "bends WO₄ groups"}, {"frequency_cm-1": 340, "symmetry": "B1g", "relative_intensity": null, "raman_active": true, "kinetic_energy": "O 94%", "motion": "bends WO₄ groups"}, {"frequency_cm-1": 341, "symmetry": "B3u (∥ a)", "relative_intensity": 0, "raman_active": false, "kinetic_energy": "O 93%", "motion": "bends WO₄ groups"}, {"frequency_cm-1": 342, "symmetry": "Ag", "relative_intensity": null, "raman_active": true, "kinetic_energy": "O 89%", "motion": "bends WO₄ groups"}, {"frequency_cm-1": 342, "symmetry": "B2g", "relative_intensity": null, "raman_active": true, "kinetic_energy": "O 85%", "motion": "bends WO₄ groups"}, {"frequency_cm-1": 343, "symmetry": "B3g", "relative_intensity": null, "raman_active": true, "kinetic_energy": "O 97%", "motion": "bends WO₄ groups"}, {"frequency_cm-1": 349, "symmetry": "B2u (∥ b)", "relative_intensity": 1, "raman_active": false, "kinetic_energy": "O 96%", "motion": "bends WO₄ groups"}, {"frequency_cm-1": 350, "symmetry": "B2u (∥ b)", "relative_intensity": 0, "raman_active": false, "kinetic_energy": "O 89%", "motion": "bends WO₄ groups"}, {"frequency_cm-1": 353, "symmetry": "B3g", "relative_intensity": null, "raman_active": true, "kinetic_energy": "O 90%", "motion": "bends WO₄ groups"}, {"frequency_cm-1": 354, "symmetry": "Au", "relative_intensity": null, "raman_active": false, "kinetic_energy": "O 86%", "motion": "bends WO₄ groups"}, {"frequency_cm-1": 356, "symmetry": "B1g", "relative_intensity": null, "raman_active": true, "kinetic_energy": "O 87%", "motion": "bends WO₄ groups"}, {"frequency_cm-1": 358, "symmetry": "Au", "relative_intensity": null, "raman_active": false, "kinetic_energy": "O 94%", "motion": "bends WO₄ groups"}, {"frequency_cm-1": 360, "symmetry": "Ag", "relative_intensity": null, "raman_active": true, "kinetic_energy": "O 93%", "motion": "bends WO₄ groups"}, {"frequency_cm-1": 361, "symmetry": "B3u (∥ a)", "relative_intensity": 3, "raman_active": false, "kinetic_energy": "O 82%", "motion": "bends WO₄ groups"}, {"frequency_cm-1": 364, "symmetry": "B2g", "relative_intensity": null, "raman_active": true, "kinetic_energy": "O 94%", "motion": "bends WO₄ groups"}, {"frequency_cm-1": 368, "symmetry": "B1u (∥ c)", "relative_intensity": 2, "raman_active": false, "kinetic_energy": "O 81%", "motion": "bends WO₄ groups"}, {"frequency_cm-1": 378, "symmetry": "Ag", "relative_intensity": null, "raman_active": true, "kinetic_energy": "O 93%", "motion": "bends WO₄ groups"}, {"frequency_cm-1": 380, "symmetry": "B1g", "relative_intensity": null, "raman_active": true, "kinetic_energy": "O 86%", "motion": "bends WO₄ groups"}, {"frequency_cm-1": 382, "symmetry": "Au", "relative_intensity": null, "raman_active": false, "kinetic_energy": "O 91%", "motion": "bends WO₄ groups"}, {"frequency_cm-1": 386, "symmetry": "B2g", "relative_intensity": null, "raman_active": true, "kinetic_energy": "O 84%", "motion": "bends WO₄ groups"}, {"frequency_cm-1": 386, "symmetry": "B3u (∥ a)", "relative_intensity": 2, "raman_active": false, "kinetic_energy": "O 84%", "motion": "bends WO₄ groups"}, {"frequency_cm-1": 387, "symmetry": "B1u (∥ c)", "relative_intensity": 0, "raman_active": false, "kinetic_energy": "O 87%", "motion": "bends WO₄ groups"}, {"frequency_cm-1": 389, "symmetry": "B2u (∥ b)", "relative_intensity": 0, "raman_active": false, "kinetic_energy": "O 88%", "motion": "bends WO₄ groups"}, {"frequency_cm-1": 391, "symmetry": "B3g", "relative_intensity": null, "raman_active": true, "kinetic_energy": "O 84%", "motion": "bends WO₄ groups"}, {"frequency_cm-1": 823, "symmetry": "B1u (∥ c)", "relative_intensity": 2, "raman_active": false, "kinetic_energy": "O 89%", "motion": "stretches W–O antisymmetrically"}, {"frequency_cm-1": 824, "symmetry": "B3g", "relative_intensity": null, "raman_active": true, "kinetic_energy": "O 89%", "motion": "stretches W–O antisymmetrically"}, {"frequency_cm-1": 825, "symmetry": "Ag", "relative_intensity": null, "raman_active": true, "kinetic_energy": "O 89%", "motion": "stretches W–O antisymmetrically"}, {"frequency_cm-1": 826, "symmetry": "B3u (∥ a)", "relative_intensity": 0, "raman_active": false, "kinetic_energy": "O 89%", "motion": "stretches W–O antisymmetrically"}, {"frequency_cm-1": 827, "symmetry": "B2g", "relative_intensity": null, "raman_active": true, "kinetic_energy": "O 89%", "motion": "stretches W–O antisymmetrically"}, {"frequency_cm-1": 835, "symmetry": "Au", "relative_intensity": null, "raman_active": false, "kinetic_energy": "O 89%", "motion": "stretches W–O antisymmetrically"}, {"frequency_cm-1": 836, "symmetry": "B1g", "relative_intensity": null, "raman_active": true, "kinetic_energy": "O 89%", "motion": "stretches W–O antisymmetrically"}, {"frequency_cm-1": 837, "symmetry": "B2u (∥ b)", "relative_intensity": 0, "raman_active": false, "kinetic_energy": "O 89%", "motion": "stretches W–O antisymmetrically"}, {"frequency_cm-1": 839, "symmetry": "Ag", "relative_intensity": null, "raman_active": true, "kinetic_energy": "O 89%", "motion": "stretches W–O antisymmetrically"}, {"frequency_cm-1": 839, "symmetry": "B1u (∥ c)", "relative_intensity": 23, "raman_active": false, "kinetic_energy": "O 89%", "motion": "stretches W–O antisymmetrically"}, {"frequency_cm-1": 843, "symmetry": "B1g", "relative_intensity": null, "raman_active": true, "kinetic_energy": "O 89%", "motion": "stretches W–O antisymmetrically"}, {"frequency_cm-1": 863, "symmetry": "B2g", "relative_intensity": null, "raman_active": true, "kinetic_energy": "O 90%", "motion": "stretches W–O antisymmetrically"}, {"frequency_cm-1": 864, "symmetry": "B3g", "relative_intensity": null, "raman_active": true, "kinetic_energy": "O 90%", "motion": "stretches W–O antisymmetrically"}, {"frequency_cm-1": 867, "symmetry": "B2u (∥ b)", "relative_intensity": 10, "raman_active": false, "kinetic_energy": "O 90%", "motion": "stretches W–O antisymmetrically"}, {"frequency_cm-1": 868, "symmetry": "B3u (∥ a)", "relative_intensity": 22, "raman_active": false, "kinetic_energy": "O 90%", "motion": "stretches W–O antisymmetrically"}, {"frequency_cm-1": 871, "symmetry": "B1g", "relative_intensity": null, "raman_active": true, "kinetic_energy": "O 90%", "motion": "stretches W–O antisymmetrically"}, {"frequency_cm-1": 874, "symmetry": "B1u (∥ c)", "relative_intensity": 0, "raman_active": false, "kinetic_energy": "O 90%", "motion": "stretches W–O antisymmetrically"}, {"frequency_cm-1": 876, "symmetry": "B2u (∥ b)", "relative_intensity": 100, "raman_active": false, "kinetic_energy": "O 90%", "motion": "stretches W–O antisymmetrically"}, {"frequency_cm-1": 876, "symmetry": "Ag", "relative_intensity": null, "raman_active": true, "kinetic_energy": "O 90%", "motion": "stretches W–O antisymmetrically"}, {"frequency_cm-1": 877, "symmetry": "Au", "relative_intensity": null, "raman_active": false, "kinetic_energy": "O 90%", "motion": "stretches W–O antisymmetrically"}, {"frequency_cm-1": 878, "symmetry": "B2g", "relative_intensity": null, "raman_active": true, "kinetic_energy": "O 90%", "motion": "stretches W–O antisymmetrically"}, {"frequency_cm-1": 880, "symmetry": "B1u (∥ c)", "relative_intensity": 81, "raman_active": false, "kinetic_energy": "O 90%", "motion": "stretches W–O antisymmetrically"}, {"frequency_cm-1": 881, "symmetry": "B3u (∥ a)", "relative_intensity": 1, "raman_active": false, "kinetic_energy": "O 90%", "motion": "stretches W–O antisymmetrically"}, {"frequency_cm-1": 884, "symmetry": "B3g", "relative_intensity": null, "raman_active": true, "kinetic_energy": "O 90%", "motion": "stretches W–O antisymmetrically"}, {"frequency_cm-1": 884, "symmetry": "B1g", "relative_intensity": null, "raman_active": true, "kinetic_energy": "O 90%", "motion": "stretches W–O antisymmetrically"}, {"frequency_cm-1": 889, "symmetry": "B3u (∥ a)", "relative_intensity": 74, "raman_active": false, "kinetic_energy": "O 90%", "motion": "stretches W–O antisymmetrically"}, {"frequency_cm-1": 890, "symmetry": "B3g", "relative_intensity": null, "raman_active": true, "kinetic_energy": "O 90%", "motion": "stretches W–O antisymmetrically"}, {"frequency_cm-1": 892, "symmetry": "Au", "relative_intensity": null, "raman_active": false, "kinetic_energy": "O 90%", "motion": "stretches W–O antisymmetrically"}, {"frequency_cm-1": 893, "symmetry": "Ag", "relative_intensity": null, "raman_active": true, "kinetic_energy": "O 90%", "motion": "stretches W–O antisymmetrically"}, {"frequency_cm-1": 966, "symmetry": "B2g", "relative_intensity": null, "raman_active": true, "kinetic_energy": "O 92%", "motion": "stretches W–O antisymmetrically"}, {"frequency_cm-1": 973, "symmetry": "B3g", "relative_intensity": null, "raman_active": true, "kinetic_energy": "O 93%", "motion": "stretches W–O"}, {"frequency_cm-1": 981, "symmetry": "Au", "relative_intensity": null, "raman_active": false, "kinetic_energy": "O 94%", "motion": "stretches W–O"}, {"frequency_cm-1": 984, "symmetry": "B3u (∥ a)", "relative_intensity": 2, "raman_active": false, "kinetic_energy": "O 93%", "motion": "stretches W–O antisymmetrically"}, {"frequency_cm-1": 995, "symmetry": "B2u (∥ b)", "relative_intensity": 0, "raman_active": false, "kinetic_energy": "O 94%", "motion": "stretches W–O"}, {"frequency_cm-1": 1000, "symmetry": "B1g", "relative_intensity": null, "raman_active": true, "kinetic_energy": "O 93%", "motion": "stretches W–O antisymmetrically"}, {"frequency_cm-1": 1008, "symmetry": "B1u (∥ c)", "relative_intensity": 1, "raman_active": false, "kinetic_energy": "O 93%", "motion": "stretches W–O antisymmetrically"}, {"frequency_cm-1": 1012, "symmetry": "B3u (∥ a)", "relative_intensity": 1, "raman_active": false, "kinetic_energy": "O 99%", "motion": "stretches W–O"}, {"frequency_cm-1": 1013, "symmetry": "B2u (∥ b)", "relative_intensity": 0, "raman_active": false, "kinetic_energy": "O 99%", "motion": "stretches W–O symmetrically"}, {"frequency_cm-1": 1016, "symmetry": "Ag", "relative_intensity": null, "raman_active": true, "kinetic_energy": "O 100%", "motion": "stretches W–O symmetrically"}, {"frequency_cm-1": 1016, "symmetry": "B1g", "relative_intensity": null, "raman_active": true, "kinetic_energy": "O 99%", "motion": "stretches W–O symmetrically"}, {"frequency_cm-1": 1016, "symmetry": "Au", "relative_intensity": null, "raman_active": false, "kinetic_energy": "O 99%", "motion": "stretches W–O symmetrically"}, {"frequency_cm-1": 1018, "symmetry": "B2g", "relative_intensity": null, "raman_active": true, "kinetic_energy": "O 99%", "motion": "stretches W–O symmetrically"}, {"frequency_cm-1": 1019, "symmetry": "B1u (∥ c)", "relative_intensity": 0, "raman_active": false, "kinetic_energy": "O 99%", "motion": "stretches W–O symmetrically"}, {"frequency_cm-1": 1023, "symmetry": "Au", "relative_intensity": null, "raman_active": false, "kinetic_energy": "O 98%", "motion": "stretches W–O"}, {"frequency_cm-1": 1024, "symmetry": "B3g", "relative_intensity": null, "raman_active": true, "kinetic_energy": "O 98%", "motion": "stretches W–O"}, {"frequency_cm-1": 1026, "symmetry": "B2u (∥ b)", "relative_intensity": 0, "raman_active": false, "kinetic_energy": "O 98%", "motion": "stretches W–O"}, {"frequency_cm-1": 1028, "symmetry": "B2g", "relative_intensity": null, "raman_active": true, "kinetic_energy": "O 99%", "motion": "stretches W–O symmetrically"}, {"frequency_cm-1": 1032, "symmetry": "Ag", "relative_intensity": null, "raman_active": true, "kinetic_energy": "O 100%", "motion": "stretches W–O symmetrically"}]}, "structure": {"cell": {"a": 13.412, "b": 9.7, "c": 9.796}, "sites": [["In", "8d", 0.1191, 0.2508, 0.0362], ["W", "4c", 0, 0.5243, 0.25], ["W", "8d", 0.1453, 0.1012, 0.3791], ["O", "8d", 0.0282, 0.175, 0.4184], ["O", "8d", 0.0574, 0.3718, 0.876], ["O", "8d", 0.0924, 0.4181, 0.1742], ["O", "8d", 0.1402, 0.0798, 0.9039], ["O", "8d", 0.1736, 0.1334, 0.2049], ["O", "8d", 0.2372, 0.1749, 0.4866]], "relaxed_in": "r²SCAN", "starting_structure": "a calculated one from the Materials Project"}, "ground_state": {"method": "r²SCAN", "program": "dft", "energy_above_hull_meV_per_atom": 9, "magnetic_order": "none"}, "notes_on_the_results": {"notes": ["The second strongest line, at 880 cm⁻¹, is 81% as strong as the strongest, so a small error could make them change places.", "The Born charges, as means over directions and each element's atoms, are 4.30 for In, 3.80 for W and −1.67 for O. A line's dipole needn't follow from the mean Born charges, since their principal values run from −3.90 to −0.66 for O.", "The lowest vibration at Γ, at 9 cm⁻¹, is too near zero to tell whether the crystal would distort."]}, "run_times": {"this_property": ["r²SCAN DFPT Γ-point phonons, permittivity and Born charges with their ground state (68 atoms, 8 k-points, further k-points of its own for the field's response): 13 s on one H100 GPU."]}}